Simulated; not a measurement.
{"formula": "EuMgGe", "space_group": "Pnma", "property": "plasma frequency and Fermi velocity", "method": {"name": "r²SCAN", "program": "The DFT code and BoltzTraP2 26.3.1", "known_error": "In our tests on 28 metals, its plasma frequencies missed the measured ones by 13% in the median and were mostly too high, most of all in the magnets Fe and FeSn, at 1.7 and 2.6 times the measured."}, "notes": ["BoltzTraP2 interpolated the bands from 822 irreducible k-points. The sums over the Fermi surface are at 300 K, without spin–orbit coupling. The plasma frequency is Drude's, unscreened. All electrons are taken to have one mean free path λ, which isn't calculated. Correlations that make electrons heavier are left out.", "These are the figures of the magnetic order that is given, and can change much with that order.", "The remaining notes are on the crystal's structure and ground state.", "r²SCAN puts Eu's filled 4f levels too high, which narrows the gap of a compound of divalent Eu or closes it, and its volume can be 5% too small.", "r²SCAN can choose the wrong magnetic order in a metal."], "values": {"plasma_frequency_eV": 1.19, "rms_fermi_velocity_1e5_m_per_s": 1.84, "resistivity_times_mean_free_path_1e-16_ohm_m2": 68.5, "lowest_plasma_frequency_eV": 1.02, "highest_plasma_frequency_eV": 1.46, "resistivity_times_mean_free_path_along_best_axis_1e-16_ohm_m2": 46.3, "resistivity_times_mean_free_path_along_worst_axis_1e-16_ohm_m2": 91.6, "spin_polarisation_of_current_percent": 100}, "structure": {"cell": {"a": 7.615, "b": 4.504, "c": 8.496}, "sites": [["Eu", "4c", 0.018, 0.25, 0.1819], ["Mg", "4c", 0.1441, 0.25, 0.5631], ["Ge", "4c", 0.2748, 0.25, 0.8877]], "relaxed_in": "r²SCAN", "starting_structure": "a calculated one from the Materials Project"}, "ground_state": {"method": "r²SCAN", "program": "dft", "energy_above_hull_meV_per_atom": 0, "magnetic_order": "ferromagnetic"}, "notes_on_the_results": {"notes": ["The plasma frequency is 1.46 eV along b, 1.04 along c and 1.02 along a, with a root mean square of 1.19.", "The resistivity times λ is 46.3 × 10⁻¹⁶ Ω m² along b, 88.7 along a and 91.6 along c, with a harmonic mean of 68.5.", "The mean plasma frequency is 1.19 eV for the majority spin and 0.02 eV for the minority spin, which add in squares. In these sums the two spins have 0.39 and 0.00 states per eV and atom. With one relaxation time, the current's spin polarisation is 100%, in favour of the majority spin."]}, "run_times": {"this_property": ["r²SCAN single point with band energies, 8 runs (12 atoms, 384 k-points, spin-polarised): from 32 s (bands at 60 k-points) to 70 s (bands at 411 k-points) on 16 vCPUs (AMD EPYC), summing to 7.6 min.", "BoltzTraP2, band interpolation and Boltzmann transport, 4 runs (12 atoms, 35 bands): from 6 s (60 irreducible k-points) to 14 s (822 irreducible k-points) on 4 vCPUs (Intel Xeon), summing to 39 s.", "Together these used 2.1 vCPU-hours."]}}